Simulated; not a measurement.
{"formula": "La2HfO5", "space_group": "C2/c", "property": "quasiparticle band gap", "method": {"name": "G₀W₀ from r²SCAN with the DFT code's correction for the incomplete basis and the self-energy's off-diagonal terms, without phonons or spin–orbit coupling, but for the values that name the coupling", "program": "The DFT code, with the basis correction and the off-diagonal terms from", "known_error": "In our tests on 3 compounds of La or Th, G₀W₀ from r²SCAN with the basis correction and the off-diagonal terms missed 3 measured band gaps by 0.4 eV on average (by 7% in the median) and by 0.6 at worst, and was always too wide. Spin–orbit coupling was included in those tests."}, "notes": ["For the gap with spin–orbit coupling, each band edge is moved as the coupling moves it in r²SCAN.", "Excitons absorb light below this gap: by some tens of meV in a covalent semiconductor, by up to several tenths of an eV in an oxide, and by 1 to 4 eV where molecular ions or separate groups, such as NO₂⁻ or VO₄³⁻, hold them.", "Coordinates of k are in the reciprocal axes of the conventional cell."], "caution": "Some of these results are doubtful; see the notes after them.", "structure": {"cell": {"a": 11.718, "b": 5.624, "c": 7.889, "beta": 110.5}, "sites": [["La", "8f", 0.1712, 0.4739, 0.3325], ["Hf", "4a", 0, 0, 0], ["O", "4e", 0, 0.1319, 0.25], ["O", "8f", 0.1367, 0.2475, 0.0347], ["O", "8f", 0.1473, 0.2409, 0.6031]], "relaxed_in": "r²SCAN", "starting_structure": "a calculated one from the Alexandria database"}, "values": {"band_gap_eV": 5.25, "gap_type": "indirect, but nearly direct", "valence_top_at": "near k = (0.28, 0.03, 0.37)", "conduction_bottom_at": "Γ", "least_direct_gap_eV": 5.29, "least_direct_gap_at": "Γ", "numerical_error_eV": 0.26, "quasiparticle_weight_at_valence_top": 0.77, "quasiparticle_weight_at_conduction_bottom": 0.82, "gap_between_the_same_states_in_r²SCAN_eV": 3.8, "gap_between_the_same_states_with_bare_exchange_eV": 13.9, "band_gap_with_spin_orbit_eV": 5.25, "valence_top_with_spin_orbit_at": "zone-boundary point k = (1, 0, 0)", "least_direct_gap_with_spin_orbit_eV": 5.28}, "ground_state": {"method": "r²SCAN", "program": "dft", "energy_above_hull_meV_per_atom": 49, "band_gap_eV": 3.8, "band_gap_with_spin_orbit_eV": 3.8, "magnetic_order": "none"}, "notes_on_the_results": {"notes": ["Other k-points, in another valley or along a flat band, lie so near an edge in energy that whether the gap is direct is too close to tell. Taken at face value, the valence band is 0.01 eV lower at a point near k = (1.01, 0, −0.41) than at a point near k = (0.28, 0.03, 0.37).", "On 32 k-points, with the screening and the empty bands cut off at 100 eV, G₀W₀'s gap is an unconverged 5.08 eV between the two states that form the edges with the basis correction, but before the bands mix. Extrapolating the mesh, from 12 and 32 points, changes that by 0.00 eV. The DFT code's own correction for the incomplete basis, taken from two further runs on that finer mesh, one without it and one with it and with the program's own choice of bands and screening cutoff, changes it by +0.39 eV. The self-energy's off-diagonal terms, which let the bands mix, are from one more run on that mesh, with more bands, and change the gap by −0.21 eV. An edge lies between the mesh's points, where the correction is interpolated. The numerical error is about ±0.26 eV, mostly from the basis. The basis's share of that error isn't measured for this crystal, but is taken as 40% of the correction, and at least 0.25 eV. That of the mixing is taken as 1% of the gap.", "r²SCAN can mix the empty f levels of La with the d levels, which the off-diagonal terms can undo.", "The weights Z, the gaps between the same states and any remark on the bands' order are for the states before they mix.", "The compact f levels of La converge very slowly with the basis in GW, so where they form a band edge, the gap rests on the DFT code's correction for that basis, and may be off by a few tenths of an eV.", "Spin–orbit coupling changes r²SCAN's gap by under 0.02 eV.", "The quasiparticle equation is linearised, but for the off-diagonal terms' effect, which is the difference between its roots with and without them. The weights Z are from the runs without the basis correction.", "The DFT code gives the quasiparticle levels and their correction for the basis, and our own scripts extrapolate them in k-points and interpolate them onto a denser mesh of k-points.", "The remaining notes are on the crystal's structure and ground state.", "Another structure of this formula, one from the Materials Project in space group Pnma, lies 22 meV per atom below the crystal."]}, "run_times": {"this_property": ["G₀W₀@r²SCAN quasiparticle energies with their ground state (16 atoms, 12 k-points, 631 bands, 100 eV screening cutoff): 56 s on 4 vCPUs (Intel Xeon).", "G₀W₀@r²SCAN quasiparticle energies with their ground state (16 atoms, 32 k-points, 631 bands, 100 eV screening cutoff): 97 s on 16 vCPUs (Intel Xeon).", "r²SCAN single point with band energies, 2 runs (16 atoms, 45 k-points): 10 s (bands at 2 k-points) and 13 s (bands at 10 k-points) on 4 vCPUs (Intel Xeon).", "G₀W₀@r²SCAN quasiparticle energies without the basis correction, with their ground state (16 atoms, 32 k-points, 631 bands, 100 eV screening cutoff): 2.2 min on 4 vCPUs (Intel Xeon).", "G₀W₀@r²SCAN quasiparticle energies with the basis correction, with their ground state (16 atoms, 32 k-points, 468 bands, 100 eV screening cutoff): 3.1 min on 4 vCPUs (Intel Xeon).", "G₀W₀@r²SCAN quasiparticle energies with the basis correction and off-diagonal terms, with their ground state (16 atoms, 32 k-points, 570 bands, 100 eV screening cutoff): 24 min on 4 vCPUs (Intel Xeon).", "r²SCAN+SOC single point with band energies (16 atoms, 45 k-points, with a search for the band edges over many further k-points): 35 s on 16 vCPUs (Intel Xeon).", "Together these used 2.6 vCPU-hours."]}}